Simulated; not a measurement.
{"formula": "K3Ho2ScO6", "space_group": "C2/m", "property": "relaxed structure and formation energy", "method": {"name": "r²SCAN", "program": "our DFT code", "known_error": "On compounds of trivalent lanthanides with 4f in the core in our tests, it missed measured volumes by 1.5% and five formation enthalpies by 0.1 eV per atom on average. Its competing phases and elements may have used any of our builds. Put on one zero, their energies agreed within 0.13 meV per atom in nine of ten, but about one magnetic run in fifty ended in another state."}, "notes": ["A learned potential took the relaxation's first steps, and DFT finished it. No distortion of lower symmetry was looked for, except any that an order of spins or orbitals brings, so the crystal may be unstable against one.", "The hull is built from a list of measured and predicted phases of these elements, in the same method. Most of those were relaxed by a learned potential and then loosely by DFT, which in a few left the potential's cell as it was.", "A label such as K1 counts that element's sites, in the structure's order.", "Our list of phases has no other structure of this formula, so none was compared.", "Ho is calculated as trivalent, with its 4f electrons held in the core, so their moment and levels are left out. Its PAW file is pslibrary's, regenerated with an added f projector that was set by agreement with VASP.", "Holding 4f in the core leaves false steps in formation energy from one lanthanide to the next. In our tests against measurement, and relative to La₂O₃, the sesquioxides in plain r²SCAN are bound too weakly by 0.4 eV for each Pr, 0.25 for Nd and 0.1 for Sm, and too strongly by up to 0.1 for Tb to Er and 0.2 for Tm. Gd's and Lu's, with 4f in the valence, are 0.15 and 0.2 too weak on that scale. The steps are smaller in alloys. The energy above the hull mostly cancels these steps. A frozen 4f shell overstates the lanthanides' contraction. In our r²SCAN tests against measured cells, insulators' volumes were typically 2% too large with Pr or Nd and 1 to 2% too small with Dy to Tm, against 0.5% too large with Y, La or Lu.", "The gap in r²SCAN is usually too narrow, but the 4f levels that are left out, above all Pr's and Tb's, can really lie inside a wide gap, and make the real one narrower still."], "structure": {"cell": {"a": 5.818, "b": 10.077, "c": 6.46, "beta": 107.46}, "sites": [["K", "2a", 0, 0, 0], ["K", "4g", 0, 0.3353, 0], ["Ho", "4h", 0, 0.1667, 0.5], ["Sc", "2d", 0, 0.5, 0.5], ["O", "4i", 0.2405, 0, 0.6824], ["O", "8j", 0.2211, 0.3398, 0.6829]], "relaxed_in": "r²SCAN", "before_relaxation": {"source": "a calculated one from the Alexandria database", "space_group": "C2/m", "cell": {"a": 5.876, "b": 10.178, "c": 6.527, "beta": 107.44}, "sites": [["K", "2a", 0, 0, 0], ["K", "4g", 0, 0.3355, 0], ["Ho", "4h", 0, 0.1667, 0.5], ["Sc", "2d", 0, 0.5, 0.5], ["O", "4i", 0.24, 0, 0.6818], ["O", "8j", 0.221, 0.3397, 0.6823]]}}, "values": {"formation_energy_eV_per_atom": -3.037, "energy_above_hull_meV_per_atom": 11, "band_gap_eV": 4.38, "gap_is_direct": false, "least_direct_gap_eV": 4.51, "density_g_per_cm3": 5.41, "volume_Å3_per_atom": 15.05, "magnetic_order_without_4f_moments": "none", "dimensions_of_bonding": 3, "is_polar": false, "nearest_neighbours_Å": {"Sc–O": 2.18, "Ho–O": 2.28, "K–O": 2.72}, "neighbours": {"K1": "6 O (4 at 2.73 and 2 at 2.81 Å)", "K2": "6 O (2 at 2.72, 2 at 2.73 and 2 at 2.82 Å)", "Ho": "6 O at 2.28 Å [HoO₆ octahedron, angles 80 to 98°]", "Sc": "6 O at 2.18 Å [ScO₆ octahedron, angles 84 to 96°]", "O1": "1 Sc at 2.18 Å, 2 Ho at 2.28 Å and 3 K (2 at 2.72 and 1 at 2.81 Å)", "O2": "1 Sc at 2.18 Å, 2 Ho at 2.28 Å and 3 K (2 at 2.73 and 1 at 2.82 Å)"}, "shortest_distances_of_other_pairs_Å": {"K–K": 3.32, "Ho–Ho": 3.36, "Ho–Sc": 3.36, "K–Sc": 3.63, "K–Ho": 3.64}, "lowest_mixture_of_other_formulas": [{"formula": "KHoO2", "space_group": "R-3m", "share_of_atoms": 0.667, "formation_energy_eV_per_atom": -3.06, "structure_is_from": "the Materials Project"}, {"formula": "KScO2", "space_group": "R-3m", "share_of_atoms": 0.333, "formation_energy_eV_per_atom": -3.025, "structure_is_from": "the Materials Project"}], "energy_above_that_mixture_meV_per_atom": 11}, "notes_on_the_results": {"notes": ["Through its 6 O, Ho shares edges with 3 Ho and 3 Sc. Through its 6 O, Sc shares edges with 6 Ho. That count leaves out K.", "The formation energy is relative to bcc K, hcp Ho (taken without spin, though weak 5d moments would lower that metal by about 20 meV per atom in r²SCAN with 4f frozen), hcp Sc (ferromagnetic in r²SCAN, unlike the real metal; the moments lower that metal by about 40 meV per Sc atom) and O₂ molecules.", "No moments survive from a start with parallel spins.", "The band gap is indirect, from Γ to the zone-boundary point k = (0, 1, 0). The least direct gap lies at the zone-boundary point k = (0.5, 0.5, −0.5). Here k is in the reciprocal axes of the conventional cell."]}, "run_times": {"relaxation_and_ground_state": ["The learned potential PET-OMat, first guess at the structure, which DFT may not use (12 atoms): 8 s on 4 vCPUs (AMD EPYC).", "Our DFT code, r²SCAN single point, 2 runs (12 atoms): 22 s (245 k-points) and 28 s (60 k-points, spin-polarised) on 4 vCPUs (Intel Xeon).", "Our DFT code, r²SCAN relaxation (12 atoms, 60 k-points, 5 steps): 21 s on 4 vCPUs (Intel Xeon).", "Our DFT code, r²SCAN single point with band energies (12 atoms, 60 k-points, bands at 119 k-points): 11 s on 16 vCPUs (Intel Xeon).", "Our DFT code, r²SCAN single point with band energies, 2 runs (12 atoms, 60 k-points): 19 s (bands at 27 k-points) and 27 s (bands at 63 k-points) on 4 vCPUs (Intel Xeon).", "Together these used 11 vCPU-minutes."]}}